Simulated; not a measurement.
{"formula": "K2ReCl6", "space_group": "Fm-3m", "property": "electric field gradients and quadrupole couplings", "method": {"name": "r²SCAN+rVV10", "program": "dft", "known_error": "In our tests on 74 crystals, none a known magnet or with a U, 83 quadrupole couplings lay typically 10% from the measured ones, but small ones can be far off, and in four salts with nearly degenerate d orbitals Fe's Mössbauer splittings were mostly 1.6 to 3 times too large."}, "notes": ["The gradients are for atoms at rest. Vzz is the tensor's principal value of largest size. A coupling is the size of eQVzz/h, for the isotope's tabulated quadrupole moment Q (Stone, IAEA, INDC(NDS)-0833, 2021).", "Spin–orbit coupling is left out, which can move the gradients at and beside Re. In our tests it moved some heavy elements' by next to nothing, and Bi's in Bi₂Se₃ by over half.", "The gradients are those of the magnetic state, whose order, uneven filling of the orbitals or slight distortion can give a site a gradient or an asymmetry that the structure's symmetry forbids. Where it makes a site's atoms differ, the largest is given. An NQR line leaves out the hyperfine field of that order, which would split it.", "The remaining notes are on the crystal's structure and ground state.", "Without a U, the gap in r²SCAN+rVV10 of a compound with moments on an open d shell can be several times too narrow.", "The magnetic orders were compared without spin–orbit coupling, which is strong on Re, and can change which is lowest.", "r²SCAN+rVV10 can choose the wrong magnetic order, or give one to a crystal that really has none."], "structure": {"cell": {"a": 9.73}, "sites": [["K", "8c", 0.25, 0.25, 0.25], ["Re", "4a", 0, 0, 0], ["Cl", "24e", 0.2424, 0, 0]], "relaxed_in": "r²SCAN+rVV10", "starting_structure": "a measured one from the Crystallography Open Database"}, "values": {"sites": {"K": {"Vzz_1e21_V_per_m2": 0.005, "asymmetry": 0.0, "isotope": "39K", "quadrupole_coupling_size_MHz": 0.0076, "highest_NQR_line_MHz": 0.0038}, "Re": {"Vzz_1e21_V_per_m2": 0.0}, "Cl": {"Vzz_1e21_V_per_m2": 13.7, "asymmetry": 0.01, "Vzz_axis": "along ⟨100⟩ (towards a neighbouring Re)", "isotope": "35Cl", "quadrupole_coupling_size_MHz": 27.0, "highest_NQR_line_MHz": 13.5}}}, "ground_state": {"method": "r²SCAN+rVV10", "program": "dft", "energy_above_hull_meV_per_atom": 0, "magnetic_order": "antiferromagnetic"}, "notes_on_the_results": {"notes": ["Among the atoms of Cl, Vzz lies along 3 different directions.", "By Löwdin's projections, Cl's p orbital along the axis of Vzz holds 1.65 electrons, and the two across it 1.91 each on average. These counts move charge from anions to cations, so they compare only between sites with like neighbours, and to about 0.03 electron. In our tests such counts followed large changes of a gradient, but not always those of about 10%."]}, "run_times": {"this_property": ["r²SCAN+rVV10 single point with electric field gradients (18 atoms, 108 k-points, spin-polarised): 18 s on 16 vCPUs (AMD EPYC).", "r²SCAN+rVV10 single point (18 atoms, 108 k-points, spin-polarised): 21 s on 16 vCPUs (AMD EPYC).", "Together these used 10 vCPU-minutes."]}}